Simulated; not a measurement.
{"property": "hyperfine couplings of a paramagnetic defect, as ESR and ENDOR would see them", "host": "bixbyite Y₂O₃", "formula": "Y2O3", "defect": "Ca on a site of Y next to Ge on a site of Y", "symbol": "Ca_Y–Ge_Y", "charge": 1, "spin_S": "1/2", "lies_on": "site 1 of Y's 2 kinds (6 O at a mean 2.28 Å in the crystal) and site 2 of Y's 2 kinds (6 O at a mean 2.28 Å in the crystal)", "method": "Every coupling is calculated by DFT, and not measured, in the plane-wave PAW program VASP 6.6.1 (a patched build), with the tensors as in Szász, Hornos, Marsman and Gali (Phys. Rev. B 88, 075202). Each is under its method's name: the screened hybrid HSE06; DD-PBE0, an unscreened hybrid with a share of 1/ε∞ = 0.267 of exact exchange (with ε∞ from r²SCAN in our DFT code); the meta-GGA r²SCAN; or the GGA PBEsol. With less exact exchange a trapped carrier tends to spread further. The cell has 160 sites, on r²SCAN's lattice from our DFT code, with the Γ point alone, a cutoff of 400 eV and the PAW files Ca_sv_GW, Ge_d_GW, O and Y_sv. The starting structure and the spin came from an earlier search over sites, shapes and spins, in r²SCAN and HSE06 in our DFT code. HSE06 relaxed it at that spin, aiming at forces under 0.05 eV/Å. Each method was then made self-consistent at that one structure and spin, from HSE06's orbitals. The contact term includes VASP's perturbative term for the core's polarisation at O, which VASP finds with a GGA's potential in every method. It leaves out the frozen core's polarisation at Ca, Ge and Y. The calculation is scalar-relativistic, with no spin–orbit coupling, and so has no g shift and no orbital term. It has no vibrations either. Nuclear spins, moments and abundances are from EasySpin's table, after Stone (IAEA INDC(NDS)-0658 and 0650).", "lab_check": "For nuclei other than transition-metal guests' own, the method passed its check against 73 measured couplings of 45 centres: HSE06's median error in a coupling's size was 7%, with 65 within 30%. DD-PBE0's was 7%, r²SCAN's 10% and PBEsol's 19%. HSE06's median error in 16 measured quadrupole couplings' sizes was 8%, and 58 of 71 centres had the point group of their source's model. Signs weren't checked, and many of the measured values were read from abstracts or from others' tables. Another 8 measured centres have no finished calculation.", "known_error": "In tests in HSE06 on a few centres, the largest coupling of the atom with the most spin changed by up to 7% in a cell twice as large (5 centres, in SiC, AlN, Si₃N₄ and HfO₂), by up to 3% with a higher cutoff and finer grids (9 centres), and by under 1% when relaxed further (10). In the first two of those tests, weaker couplings changed by up to 11% and 6%. All of those were at the Γ point. For five more centres in smaller cells of InGaZnO₄, In₂O₃ and ZnO, three of them at a mean-value point, the higher cutoff and finer grids changed none by over 4%. In narrower gaps the spin reaches further, and the errors are larger: for Se⁺ in Si, in PBEsol, 512 sites on a mesh changed the nearest Si's coupling by about 20%, and a weaker one by over a factor of two. Each PAW file was tested on a few small radicals or free ions, against all-electron X2C in PySCF in the same functional, with the coupling's operator by our own code. Each isotope below has VASP's error in a for the worst test with s-like spin, and for the worst with pure p or d spin, whose a comes from polarisation alone, where there was such a test. Those errors are percentages of the all-electron HSE06 value, and a positive one lies on the side away from zero. With p or d spin, much of r²SCAN's and PBEsol's difference from HSE06 in a is this error in the core's treatment, so b and the atoms' spins compare the functionals more fairly. The field gradients weren't tested in that way. Quadrupole couplings of B, Zn, Ga, Ge and In may be somewhat off. Searching 61 defects again, with three times the random moves, found a lower state at 7 of their 183 stable charges (4%).", "definitions": "Couplings are for H = S·A·I, with the state's whole spin S, and include the sign of the isotope's magnetic moment. The isotropic part a is the contact term. The axial part b is half of the dipolar principal value of largest size, so an axial tensor has a + 2b along its axis and a − b across it. At g = 2, 28.0 MHz splits a line by 1 mT. Vzz is the electric field gradient's principal value of largest size, and η is |Vxx − Vyy|/|Vzz|. In the methods other than HSE06, b and Vzz are from the principal values whose axes lie nearest to HSE06's. An atom's spin is the net spin, in electrons, of all the space that is nearer to it than to any other atom, so a vacancy's is shared among its neighbours. The parts by angular momentum are those within its PAW sphere, which misses much of a diffuse orbital and can take in some of a neighbour's. Places are in Å from the defect's middle. They and the axes are in the Cartesian frame of the primitive cell below. A small v is a vacancy.", "structure_in_HSE06": {"in_words": "One Ca lies on a 6-fold site of Y, with 6 O at 2.32 to 2.60 Å. One Ge lies 0.31 Å from a 6-fold site of Y, with 4 O at 1.79 to 1.82 Å. Those two atoms are 3.77 Å apart.", "atoms_as_element_x_y_z_spin": ["Ca -1.32 -0.01 1.35 0.00", "Ge 1.32 0.01 -1.35 0.00", "O 0.49 1.08 -0.17 0.01", "O 2.48 0.91 -2.38 0.00", "O 0.43 -1.14 -2.42 0.05", "O 2.42 -0.98 -0.30 0.01", "O -2.38 1.51 2.72 0.00", "O -2.82 -1.43 2.41 0.00", "O -2.66 1.07 -0.23 0.00", "O -0.41 -1.84 0.12 0.86", "O 0.14 -1.13 2.86 0.01", "O -0.37 1.66 -2.82 0.00"]}, "spin_on_all_atoms_by_element": {"HSE06": {"Ca": 0.0, "Ge": 0.0, "O": 1.03, "Y": -0.02}, "DD-PBE0": {"Ca": 0.0, "Ge": 0.0, "O": 1.03, "Y": -0.02}, "r²SCAN": {"Ca": 0.0, "Ge": 0.0, "O": 1.03, "Y": -0.02}, "PBEsol": {"Ca": 0.0, "Ge": 0.0, "O": 1.03, "Y": -0.02}}, "isotopes": {"⁴³Ca": {"I": "7/2", "γ/2π_MHz/T": -2.869, "Q_barn": -0.0408, "natural_abundance_percent": 0.135, "tests_on_radicals": {"with s-like spin": {"all_electron_a_in_HSE06_MHz": -299, "VASP's_error_percent": {"HSE06": 2, "r²SCAN": 3, "PBEsol": 3}}, "VASP's_error_in_b_in_HSE06_percent": -3}}, "⁷³Ge": {"I": "9/2", "γ/2π_MHz/T": -1.49, "Q_barn": -0.19, "natural_abundance_percent": 7.73, "tests_on_radicals": {"with s-like spin": {"all_electron_a_in_HSE06_MHz": -209, "VASP's_error_percent": {"HSE06": -3, "r²SCAN": -4, "PBEsol": 0}}, "with pure p spin": {"all_electron_a_in_HSE06_MHz": -60.2, "VASP's_error_percent": {"HSE06": -12, "r²SCAN": -18, "PBEsol": 1}}, "VASP's_error_in_b_in_HSE06_percent": -1}}, "¹⁷O": {"I": "5/2", "γ/2π_MHz/T": -5.774, "Q_barn": -0.0256, "natural_abundance_percent": 0.038, "tests_on_radicals": {"with s-like spin": {"all_electron_a_in_HSE06_MHz": -275, "VASP's_error_percent": {"HSE06": 3, "r²SCAN": 15, "PBEsol": 6}}, "with pure p spin": {"all_electron_a_in_HSE06_MHz": -58.8, "VASP's_error_percent": {"HSE06": 5, "r²SCAN": 69, "PBEsol": 19}}, "VASP's_error_in_b_in_HSE06_percent": 2}}, "⁸⁹Y": {"I": "1/2", "γ/2π_MHz/T": -2.095, "natural_abundance_percent": 100.0, "tests_on_radicals": {"with pure d spin": "none", "with s-like spin": {"all_electron_a_in_HSE06_MHz": -782, "VASP's_error_percent": {"HSE06": 3, "r²SCAN": 4, "PBEsol": 3}}, "VASP's_error_in_b_in_HSE06_percent": 8}}}, "about_the_shells": "No symmetry was imposed on the runs. The approximate point group has those of the crystal's operations that keep the nearby atoms within 0.07 Å (0.2 Å in a flexible network, if its bonds match), and the main spins and their couplings within 15%, in HSE06 or on a mesh if one was run. Spins and tensors are averaged over it, since the supercell and its k-point often have less symmetry than the defect. Where they split like nuclei by more than that, the group found is too low. A shell is the nuclei of one element that lie about as far from the defect's middle and whose principal values match within about 5% of the largest, by symmetry or by chance. Its values are their mean, and its place, neighbours and axis are those of one of them. Only the defect's own atoms, those with the most spin and the most strongly coupled are given, and none that lies nearly as close to the defect's image in the next cell. The values are for one frozen structure, whose spin can be gathered on fewer atoms than ESR finds. A real centre that hops or tunnels between like distortions shows their average, and one on another of the host's sites may differ.", "approximate_point_group": "C1", "shells": [{"nucleus": "⁴³Ca", "count": 1, "role": "the defect's own", "place_Å": "-1.32 -0.01 1.35", "from_the_nearest_atom_with_the_most_spin_Å": 2.38, "neighbours": "6 O at 2.32 to 2.60 Å", "spin_on_each_atom": {"HSE06": -0.004, "DD-PBE0": -0.004, "r²SCAN": -0.004, "PBEsol": -0.004}, "spin_in_its_sphere_in_HSE06": {"s": -0.001, "d": -0.002}, "isotropic_a_MHz": {"HSE06": 2.7, "DD-PBE0": 2.73, "r²SCAN": 3.01, "PBEsol": 2.31}, "axial_b_MHz": {"HSE06": -0.11, "DD-PBE0": -0.11, "r²SCAN": -0.08, "PBEsol": -0.1}, "principal_values_in_HSE06_MHz": [2.84, 2.8, 2.47], "axis_of_b_in_HSE06": "-0.38 0.86 0.34", "quadrupole_coupling_eQVzz/h_MHz": {"HSE06": -4.34, "DD-PBE0": -4.33, "r²SCAN": -4.35, "PBEsol": -4.21}, "η_in_HSE06": 0.45}, {"nucleus": "⁷³Ge", "count": 1, "role": "the defect's own", "place_Å": "1.32 0.01 -1.35", "from_the_nearest_atom_with_the_most_spin_Å": 2.93, "neighbours": "4 O at 1.79 to 1.82 Å", "spin_on_each_atom": {"HSE06": -0.004, "DD-PBE0": -0.004, "r²SCAN": -0.004, "PBEsol": -0.003}, "spin_in_its_sphere_in_HSE06": {"p": -0.002, "d": -0.001}, "isotropic_a_MHz": {"HSE06": 0.98, "DD-PBE0": 0.95, "r²SCAN": 1.31, "PBEsol": 2.36}, "axial_b_MHz": {"HSE06": 0.04, "DD-PBE0": 0.04, "r²SCAN": 0.05, "PBEsol": 0.06}, "principal_values_in_HSE06_MHz": [1.07, 0.96, 0.91], "quadrupole_coupling_eQVzz/h_MHz": {"HSE06": 21.5, "DD-PBE0": 21.7, "r²SCAN": 19.9, "PBEsol": 19.1}, "η_in_HSE06": 0.75}, {"nucleus": "¹⁷O", "count": 1, "role": "the one with the most spin in HSE06", "place_Å": "-0.41 -1.84 0.12", "neighbours": "2 Y at 2.23 to 2.29 Å and 1 Ca at 2.38 Å", "spin_on_each_atom": {"HSE06": 0.863, "DD-PBE0": 0.872, "r²SCAN": 0.785, "PBEsol": 0.639}, "spin_in_its_sphere_in_HSE06": {"s": 0.011, "p": 0.681}, "isotropic_a_MHz": {"HSE06": -40.9, "DD-PBE0": -42.0, "r²SCAN": -87.9, "PBEsol": -22.2}, "core's_part_of_a_in_HSE06_MHz": 107, "axial_b_MHz": {"HSE06": -126, "DD-PBE0": -127, "r²SCAN": -116, "PBEsol": -92.5}, "principal_values_in_HSE06_MHz": [-292, 85.5, 83.9], "axis_of_b_in_HSE06": "0.56 0.59 -0.57", "quadrupole_coupling_eQVzz/h_MHz": {"HSE06": -15.5, "DD-PBE0": -15.7, "r²SCAN": -14.0, "PBEsol": -10.9}, "η_in_HSE06": 0.06}, {"nucleus": "¹⁷O", "count": 1, "place_Å": "-2.32 -3.81 -0.09", "from_the_nearest_atom_with_the_most_spin_Å": 2.75, "neighbours": "4 Y at 2.20 to 2.36 Å", "spin_on_each_atom": {"HSE06": 0.06, "DD-PBE0": 0.056, "r²SCAN": 0.084, "PBEsol": 0.108}, "spin_in_its_sphere_in_HSE06": {"s": 0.002, "p": 0.056}, "isotropic_a_MHz": {"HSE06": -13.3, "DD-PBE0": -13.3, "r²SCAN": -17.5, "PBEsol": -10.3}, "core's_part_of_a_in_HSE06_MHz": 9.03, "axial_b_MHz": {"HSE06": -10.7, "DD-PBE0": -10.2, "r²SCAN": -14.3, "PBEsol": -16.8}, "principal_values_in_HSE06_MHz": [-34.7, -2.61, -2.47], "axis_of_b_in_HSE06": "0.67 0.70 0.26", "quadrupole_coupling_eQVzz/h_MHz": {"HSE06": 0.93, "DD-PBE0": 0.91, "r²SCAN": 1.18, "PBEsol": 1.25}, "η_in_HSE06": 0.62}, {"nucleus": "¹⁷O", "count": 1, "place_Å": "0.43 -1.14 -2.42", "from_the_nearest_atom_with_the_most_spin_Å": 2.76, "neighbours": "1 Ge at 1.81 Å and 3 Y at 2.46 to 2.68 Å", "spin_on_each_atom": {"HSE06": 0.05, "DD-PBE0": 0.047, "r²SCAN": 0.067, "PBEsol": 0.089}, "spin_in_its_sphere_in_HSE06": {"s": 0.001, "p": 0.046}, "isotropic_a_MHz": {"HSE06": -7.18, "DD-PBE0": -7.24, "r²SCAN": -10.0, "PBEsol": -4.76}, "core's_part_of_a_in_HSE06_MHz": 7.62, "axial_b_MHz": {"HSE06": -9.24, "DD-PBE0": -8.84, "r²SCAN": -11.6, "PBEsol": -14.2}, "principal_values_in_HSE06_MHz": [-25.6, 2.2, 1.92], "axis_of_b_in_HSE06": "-0.33 -0.29 0.90", "quadrupole_coupling_eQVzz/h_MHz": {"HSE06": -6.4, "DD-PBE0": -6.44, "r²SCAN": -6.07, "PBEsol": -5.7}, "η_in_HSE06": 0.15}, {"nucleus": "⁸⁹Y", "count": 1, "place_Å": "-1.33 -2.70 -1.72", "from_the_nearest_atom_with_the_most_spin_Å": 2.23, "neighbours": "6 O at 2.20 to 2.46 Å", "spin_on_each_atom": {"HSE06": -0.013, "DD-PBE0": -0.012, "r²SCAN": -0.013, "PBEsol": -0.012}, "spin_in_its_sphere_in_HSE06": {"s": -0.002, "p": -0.007, "d": -0.015}, "isotropic_a_MHz": {"HSE06": 8.54, "DD-PBE0": 8.6, "r²SCAN": 8.61, "PBEsol": 7.05}, "axial_b_MHz": {"HSE06": 0.15, "DD-PBE0": 0.15, "r²SCAN": 0.2, "PBEsol": 0.14}, "principal_values_in_HSE06_MHz": [8.85, 8.5, 8.28], "axis_of_b_in_HSE06": "0.71 0.63 0.31"}, {"nucleus": "⁸⁹Y", "count": 1, "place_Å": "1.39 -2.38 1.42", "from_the_nearest_atom_with_the_most_spin_Å": 2.29, "neighbours": "6 O at 2.19 to 2.43 Å", "spin_on_each_atom": {"HSE06": -0.007, "DD-PBE0": -0.007, "r²SCAN": -0.008, "PBEsol": -0.007}, "spin_in_its_sphere_in_HSE06": {"s": -0.001, "p": -0.005, "d": -0.008, "f": 0.001}, "isotropic_a_MHz": {"HSE06": 6.64, "DD-PBE0": 6.69, "r²SCAN": 6.72, "PBEsol": 5.27}, "axial_b_MHz": {"HSE06": 0.15, "DD-PBE0": 0.16, "r²SCAN": 0.17, "PBEsol": 0.09}, "principal_values_in_HSE06_MHz": [6.95, 6.6, 6.38], "axis_of_b_in_HSE06": "0.75 0.02 0.66"}, {"nucleus": "⁸⁹Y", "count": 1, "place_Å": "-3.60 -5.33 -1.35", "from_the_nearest_atom_with_the_most_spin_Å": 4.95, "neighbours": "6 O at 2.24 to 2.36 Å", "spin_on_each_atom": {"HSE06": 0.002, "DD-PBE0": 0.001, "r²SCAN": 0.002, "PBEsol": 0.003}, "spin_in_its_sphere_in_HSE06": {"p": 0.002, "d": 0.001, "f": 0.001}, "isotropic_a_MHz": {"HSE06": -0.85, "DD-PBE0": -0.94, "r²SCAN": -0.92, "PBEsol": 0.22}, "axial_b_MHz": {"HSE06": -0.57, "DD-PBE0": -0.53, "r²SCAN": -0.86, "PBEsol": -1.11}, "principal_values_in_HSE06_MHz": [-1.99, -0.29, -0.28], "axis_of_b_in_HSE06": "0.59 0.63 0.51"}], "agreement_between_methods": {"about": "Each is against HSE06. The overlap is 1 − Σ|s − s′|/Σ(|s| + |s′|) over all atoms, and is 1 where their spins are the same. The counts and the mean are over the shells above that have a principal value of 5 MHz or more in HSE06, and the mean is of the changes' sizes, in the principal value whose axis lies nearest to that of HSE06's largest. DD-PBE0 has nearly HSE06's share of exact exchange in this host, so their agreement is little test.", "DD-PBE0": {"overlap_of_the_atoms'_spins": 0.99, "shells_with_the_same_sign_of_a": "5 of 5", "same_strongest_shell": true, "mean_change_in_the_largest_principal_value_percent": 2}, "r²SCAN": {"overlap_of_the_atoms'_spins": 0.92, "shells_with_the_same_sign_of_a": "5 of 5", "same_strongest_shell": true, "mean_change_in_the_largest_principal_value_percent": 15}, "PBEsol": {"overlap_of_the_atoms'_spins": 0.79, "shells_with_the_same_sign_of_a": "5 of 5", "same_strongest_shell": true, "mean_change_in_the_largest_principal_value_percent": 25}}, "host_crystal": {"space_group": "Ia-3", "primitive_cell_Å": ["5.3045 5.3045 5.3045", "5.3045 -5.3045 -5.3045", "-5.3045 5.3045 -5.3045"], "supercell_matrix": [[-1, 1, 0], [0, -1, 1], [1, 2, 1]], "nearest_image_Å": 15}, "run_times": ["a rough start in PBEsol or PBEsol+U, an HSE06 relaxation, and the couplings in HSE06 and then in the three other methods, in VASP (160 atoms): 5,056 s on 32 vCPUs (AMD EPYC)."]}